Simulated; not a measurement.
{"material": "P4/mmm CuAu(001) on P6₃/mmc BaNiO₃(10-10)", "family": "metals on semiconductors and insulators", "design": {"substrate": "BaNiO3", "film": "CuAu", "fit": 1}, "method": "One abrupt interface between two stoichiometric slabs in vacuum, at 0 K, with the film strained to the substrate. Indices are on the axes of each space group's standard setting. Each crystal was relaxed beforehand in r²SCAN+rVV10 in VASP. The learned potential PET-MAD ranked its faces and endings, and with D3 chose the arrangement, and but for magnetic metals and some other magnets set the film's thinning and inner displacements and each slab's far face, which DFT holds as they are. r²SCAN+rVV10 in our DFT code (PAW, 480 eV, dipole correction) relaxed up to 6 Å on each side of the interface, and the same atoms of each slab alone, for up to three pairs of endings. The values are those of the pair with the highest work of separation less the cost of its two cuts, which is the potential's less what the bare slabs gain in DFT. Band edges are those of the unstrained bulk crystals in HSE06, plus any spin–orbit shift from r²SCAN in VASP, lined up by the atoms' potentials in each slab's middle, and followed to the interface along any field there.", "check_against_measurements": {"summary": "The barriers were compared with published measurements on 249 pairs, whatever face was measured and with a pair's two barriers related by its measured gap, and were 0.45 eV off for electrons and 0.53 for holes (root mean square), with the largest misses on wide gaps. Their differences between two substrates under one metal beat predicting none, though for electrons only narrowly without the gaps of over 5 eV, but those between two metals on one substrate didn't: they were 0.44 eV off against 0.38, though 70% of those measured at 0.2 eV or more had the right sign. The works were compared with those of 62 pairs, mostly from liquid drops on ceramics or glass and then raised by 28% (the median by which the solid metals' calculated surface energies exceed their liquids' measured surface tensions), and were 0.76 J/m² too high on average, most of all on nitrides, SiC and diamond, and their differences were worse than predicting none (1.04 against 0.54 J/m²). The dipole is unchecked. Where two metals' barriers were calculated to differ by 0.65 eV or more, the measured difference was typically a third of that, so a ranking of metals is the calculation's, and may not hold in real contacts. The 25 electron barriers that were calculated at 0.6 eV or less, with 1.5 eV or more for holes, were 0.5 eV too low on average. About a fifth of the library was added after this comparison: most of its magnets, ordered alloys and semimetals, every crystal of over 24 atoms, and those with Pr, Nd or a noble gas. Eleven electron barriers with those metals, seven of them Cr's, were then 0.77 eV off, or 0.43 without Cr on BN, which was 2.2 eV too low. Three more were stopped unfinished.", "properties": {"electron barrier": {"bar": "missed, with an error in a change of substrate of 0.63 eV, against a bar of 0.40 and 1.31 for predicting no change", "least_change_taken_as_resolved": "0.65 eV"}, "hole barrier": {"bar": "missed, with an error in a change of substrate of 0.80 eV, against a bar of 0.40 and 1.71 for predicting no change", "least_change_taken_as_resolved": "0.8 eV"}}, "failed": {"a barrier's change between two metals on one substrate": "an error of 0.44 eV, against a bar of 0.40 and 0.38 for predicting no change", "work of separation": "an error in a change of 1.04 J/m², against a bar of 0.45 and 0.54 for predicting no change"}}, "warnings": ["Nothing tests how far the two crystals would react in time, or whether this interface could be grown. Other faces, endings or oxygen contents can give very different values."], "caution": "Some of these results are doubtful; see the notes after them.", "substrate": {"formula": "BaNiO3", "space_group": "P6_3/mmc", "face": "(10-10)", "cells_in_the_ending": 1, "outer_planes_before_relaxing": "BaO, O₂ at 0.9 Å, Ni₂ at 1.6 Å, O₂ at 2.3 Å", "on_the_relaxed_bare_face": "each element's outermost atom lies at a depth of 0.0 Å for O, 0.0 Å for Ba and 1.4 Å for Ni", "hse06_gap_eV": 3.2, "r2scan_rvv10_gap_without_spin_orbit_coupling_eV": 1.62, "spin_orbit_coupling_included": true, "bare_ionisation_energy_eV": 5.29, "bare_electron_affinity_eV": 2.09}, "film": {"formula": "CuAu", "space_group": "P4/mmm", "face": "(001)", "cells_in_the_ending": 1, "outer_planes_before_relaxing": "Cu, Au at 1.7 Å", "on_the_relaxed_bare_face": "each element's outermost atom lies at a depth of 0.0 Å for Cu and 1.5 Å for Au", "note": "The lattice lengths are the unstrained crystal's, and the bare levels the strained film's.", "bare_work_function_eV": 4.43}, "fit": "10 cells of CuAu(001) on 3 of BaNiO₃(10-10), with [100] along [1-210], in 80.2 Å² and 230 atoms; the film is strained by −1.4% and −3.1% in the plane and +4.4% along its normal", "values": {"electron_barrier_eV": 0.43, "hole_barrier_eV": 2.77, "work_of_separation_J_per_m2": 1.08, "shortest_distance_across_A": 1.96, "interface_dipole_eV": 1.91}, "standard_errors": {"electron_barrier_eV": 0.2, "hole_barrier_eV": 0.2, "interface_dipole_eV": 0.2}, "definitions": {"electron_barrier_eV": "The substrate's conduction edge less the Fermi level.", "hole_barrier_eV": "The Fermi level less the substrate's valence edge.", "work_of_separation_J_per_m2": "The energy to part the interface into two relaxed slabs, with the film still strained.", "shortest_distance_across_A": "The shortest distance between an atom of the substrate and one of the film.", "interface_dipole_eV": "How far joining raises the film's levels against the substrate's, from where a common vacuum level puts them.", "standard_errors": "Rough allowances for tied endings, a field in a slab, charge in r²SCAN's bands or a semimetal's gap on the k-mesh. They aren't statistical, and leave out the method's own error."}, "search": ["the learned potential PET-MAD, with D3's dispersion, relaxed 32 placings of 2 pairs of endings, and has a work of separation of 1.55 J/m² for this one", "BaNiO₃ ends, before relaxing and in one cell of its face, in BaO, O₂ at 0.9 Å, Ni₂ at 1.6 Å, O₂ at 2.3 Å", "CuAu ends, before relaxing and in one cell of its face, in Cu, Au at 1.7 Å"], "other_endings": ["in the same DFT with CuAu ending in Au, Cu at 1.7 Å, which ranks 0.48 J/m² behind: electron barrier 1.05 eV, hole barrier 2.14 eV, dipole +1.83 eV and work of separation 0.61 J/m², with a bare work function of 4.98 eV for CuAu and Au–O nearest across (its joined cell's furthest atom, of Au, moved 0.34 Å)"], "bonding": "shortest distance across 1.96 Å (Cu–O, the film's atom first); contacts within 1.17 times their covalent radii and 0.7 Å of both atoms' shortest: Cu–O 12.5 per nm² at 1.96–2.14 Å, Cu–Ba 5.0 per nm² at 2.77–2.78 Å, Au–Ba 1.2 per nm² at 3.42 Å", "structure": {"cell_A": [[0.0, 5.616, 0.0], [-14.291, 0.0, 0.0], [0.0, 0.0, 50.4]], "symbols": "Ba O O O Ni Ni O O O Ba Ba O O O Ni Ni O O O Ba Ba O O O Ni Ni O O O Ba Ba O O O Ni Ni O O O Ba Ba O O O Ni Ni O O O Ba Ba O O O Ni Ni O O O Ba Ba O O O Ni Ni O O O Ba Ba O O O Ni Ni O O O Ba Ba O O O Ni Ni O O O Ba Ba O O O Ni Ni O O O Ba Ba O O O Ni Ni O O O Ba Ba O O O Ni Ni O O O Ba Ba O O O Ni Ni O O O Ba Ba O O O Ni Ni O O O Ba Ba O O O Ni Ni O O O Ba Au Cu Au Cu Au Cu Au Cu Au Cu Au Cu Au Cu Au Cu Au Cu Au Cu Au Cu Au Cu Au Cu Au Cu Au Cu Au Cu Au Cu Au Cu Au Cu Au Cu Au Cu Au Cu Au Cu Au Cu Au Cu Au Cu Au Cu Au Cu Au Cu Au Cu Au Cu Au Cu Au Cu Au Cu Au Cu Au Cu Au Cu Au Cu Au Cu Au Cu", "substrate_atoms": 150, "positions_from_the_learned_potential_A": [[-5.96, 2.81, 6.99], [-5.95, 0.0, 6.98], [-8.33, 4.34, 7.71], [-8.33, 1.27, 7.71], [-7.15, 0.0, 8.39], [-9.52, 0.0, 8.39], [-5.95, 1.26, 9.12], [-5.95, 4.36, 9.12], [-8.33, 0.0, 9.86], [-8.34, 2.81, 10.1], [-5.95, 5.62, 11.69], [-5.95, 2.81, 11.87], [-8.34, 1.56, 12.59], [-8.34, 4.06, 12.59], [-7.15, 2.81, 13.32], [-9.53, 2.81, 13.32], [-5.95, 4.06, 14.04], [-5.95, 1.56, 14.04], [-8.34, 2.81, 14.76], [-8.34, 0.0, 14.94], [-5.95, 2.81, 16.56], [-5.95, 5.62, 16.74], [-8.34, 4.37, 17.46], [-8.34, 1.25, 17.46], [-7.15, 5.62, 18.18], [-9.53, 5.62, 18.18], [-5.95, 1.25, 18.9], [-5.95, 4.37, 18.9], [-8.34, 5.62, 19.62], [-8.34, 2.81, 19.8], [-5.95, 5.62, 21.42], [-5.95, 2.81, 21.6], [-8.34, 1.56, 22.32], [-8.34, 4.06, 22.32], [-7.15, 2.81, 23.04], [-9.53, 2.81, 23.04], [-5.95, 4.06, 23.76], [-5.95, 1.56, 23.76], [-8.34, 2.81, 24.48], [-8.37, 0.0, 24.65], [-5.97, 2.81, 26.17], [-5.98, 0.0, 26.7], [-8.34, 4.4, 27.22], [-8.34, 1.21, 27.22], [-7.16, 5.61, 28.1], [-9.57, 5.61, 28.02], [-5.98, 1.27, 28.96], [-5.98, 4.34, 28.96], [-8.43, 5.61, 29.56], [-8.34, 2.81, 29.08], [-1.19, 2.81, 6.99], [-1.19, 0.0, 6.98], [-3.57, 4.34, 7.71], [-3.57, 1.27, 7.71], [-2.39, 0.0, 8.39], [-4.75, 0.0, 8.39], [-1.19, 1.26, 9.12], [-1.19, 4.36, 9.12], [-3.57, 0.0, 9.86], [-3.58, 2.81, 10.1], [-1.19, 5.62, 11.69], [-1.19, 2.81, 11.87], [-3.57, 1.56, 12.59], [-3.57, 4.06, 12.59], [-2.38, 2.81, 13.32], [-4.76, 2.81, 13.32], [-1.19, 4.06, 14.04], [-1.19, 1.56, 14.04], [-3.57, 2.81, 14.76], [-3.57, 0.0, 14.94], [-1.19, 2.81, 16.56], [-1.19, 5.62, 16.74], [-3.57, 4.37, 17.46], [-3.57, 1.25, 17.46], [-2.38, 5.62, 18.18], [-4.76, 5.62, 18.18], [-1.19, 1.25, 18.9], [-1.19, 4.37, 18.9], [-3.57, 5.62, 19.62], [-3.57, 2.81, 19.8], [-1.19, 5.62, 21.42], [-1.19, 2.81, 21.6], [-3.57, 1.56, 22.32], [-3.57, 4.06, 22.32], [-2.38, 2.81, 23.04], [-4.76, 2.81, 23.04], [-1.19, 4.06, 23.76], [-1.19, 1.56, 23.76], [-3.57, 2.81, 24.48], [-3.56, 5.61, 24.65], [-1.18, 2.81, 26.16], [-1.25, 5.61, 26.55], [-3.62, 4.41, 27.22], [-3.61, 1.21, 27.22], [-2.38, 5.61, 28.01], [-4.79, 5.61, 28.1], [-1.16, 1.28, 28.78], [-1.16, 4.33, 28.78], [-3.52, 5.61, 29.56], [-3.59, 2.81, 29.08], [-10.72, 2.81, 6.99], [-10.72, 0.0, 6.98], [-13.1, 4.34, 7.71], [-13.1, 1.27, 7.71], [-11.91, 0.0, 8.39], [-14.28, 0.0, 8.39], [-10.71, 1.26, 9.12], [-10.71, 4.36, 9.12], [-13.1, 0.0, 9.86], [-13.1, 2.81, 10.1], [-10.72, 5.62, 11.69], [-10.72, 2.81, 11.87], [-13.1, 1.56, 12.59], [-13.1, 4.06, 12.59], [-11.91, 2.81, 13.32], [0.0, 2.81, 13.32], [-10.72, 4.06, 14.04], [-10.72, 1.56, 14.04], [-13.1, 2.81, 14.76], [-13.1, 0.0, 14.94], [-10.72, 2.81, 16.56], [-10.72, 5.62, 16.74], [-13.1, 4.37, 17.46], [-13.1, 1.25, 17.46], [-11.91, 5.62, 18.18], [0.0, 5.62, 18.18], [-10.72, 1.25, 18.9], [-10.72, 4.37, 18.9], [-13.1, 5.62, 19.62], [-13.1, 2.81, 19.8], [-10.72, 5.62, 21.42], [-10.72, 2.81, 21.6], [-13.1, 1.56, 22.32], [-13.1, 4.06, 22.32], [-11.91, 2.81, 23.04], [0.0, 2.81, 23.04], [-10.72, 4.06, 23.76], [-10.72, 1.56, 23.76], [-13.1, 2.81, 24.48], [-13.1, 5.62, 24.6], [-10.75, 2.81, 26.16], [-10.69, 5.61, 26.55], [-13.12, 4.38, 27.11], [-13.12, 1.23, 27.11], [-11.94, 5.61, 27.93], [-0.02, 5.61, 27.92], [-10.79, 1.28, 28.78], [-10.79, 4.33, 28.78], [-13.12, 5.61, 29.37], [-13.12, 2.8, 29.09], [-10.26, 0.0, 43.42], [-11.69, 4.22, 41.7], [-10.26, 0.01, 39.92], [-11.69, 4.22, 38.13], [-10.26, 0.01, 36.35], [-11.8, 4.17, 34.51], [-10.37, 0.0, 32.95], [-11.14, 4.38, 30.73], [-7.4, 0.0, 43.42], [-8.83, 4.22, 41.7], [-7.4, 0.01, 39.92], [-8.83, 4.22, 38.13], [-7.4, 0.01, 36.35], [-8.88, 4.15, 34.57], [-7.33, 0.0, 33.04], [-8.73, 4.44, 31.28], [-4.54, 0.0, 43.42], [-5.97, 4.22, 41.7], [-4.54, 0.01, 39.92], [-5.97, 4.22, 38.13], [-4.55, 0.01, 36.35], [-5.97, 4.13, 34.64], [-4.62, 0.0, 33.04], [-5.97, 4.32, 30.93], [-1.69, 0.0, 43.42], [-3.12, 4.22, 41.7], [-1.68, 0.01, 39.92], [-3.12, 4.22, 38.13], [-1.69, 0.01, 36.35], [-3.07, 4.15, 34.56], [-1.58, 0.01, 32.95], [-3.22, 4.44, 31.28], [-13.12, 0.0, 43.42], [-0.26, 4.22, 41.7], [-13.12, 0.01, 39.92], [-0.26, 4.22, 38.13], [-13.12, 0.01, 36.35], [-0.15, 4.17, 34.51], [-13.12, 0.0, 32.4], [-0.82, 4.39, 30.72], [-10.26, 2.81, 43.42], [-11.69, 1.41, 41.7], [-10.26, 2.81, 39.92], [-11.69, 1.41, 38.13], [-10.26, 2.81, 36.35], [-11.8, 1.46, 34.51], [-10.3, 2.81, 32.67], [-11.11, 1.24, 30.72], [-7.4, 2.81, 43.42], [-8.83, 1.41, 41.7], [-7.4, 2.81, 39.92], [-8.83, 1.41, 38.13], [-7.4, 2.81, 36.35], [-8.88, 1.47, 34.57], [-7.37, 2.81, 32.73], [-8.72, 1.18, 31.28], [-4.54, 2.81, 43.42], [-5.97, 1.41, 41.7], [-4.54, 2.81, 39.92], [-5.97, 1.41, 38.13], [-4.55, 2.81, 36.35], [-5.97, 1.5, 34.64], [-4.58, 2.81, 32.73], [-5.97, 1.31, 30.93], [-1.69, 2.81, 43.42], [-3.12, 1.41, 41.7], [-1.68, 2.81, 39.92], [-3.12, 1.41, 38.13], [-1.69, 2.81, 36.35], [-3.07, 1.47, 34.56], [-1.64, 2.81, 32.67], [-3.23, 1.18, 31.28], [-13.12, 2.81, 43.42], [-0.26, 1.41, 41.7], [-13.12, 2.81, 39.92], [-0.26, 1.41, 38.13], [-13.12, 2.81, 36.35], [-0.15, 1.46, 34.51], [-13.12, 2.81, 32.5], [-0.83, 1.24, 30.72]], "relaxed_positions_A": [[-5.96, 2.81, 6.99], [-5.95, 0.0, 6.98], [-8.33, 4.34, 7.71], [-8.33, 1.27, 7.71], [-7.15, 0.0, 8.39], [-9.52, 0.0, 8.39], [-5.95, 1.26, 9.12], [-5.95, 4.36, 9.12], [-8.33, 0.0, 9.86], [-8.34, 2.81, 10.1], [-5.95, 5.62, 11.69], [-5.95, 2.81, 11.87], [-8.34, 1.56, 12.59], [-8.34, 4.06, 12.59], [-7.15, 2.81, 13.32], [-9.53, 2.81, 13.32], [-5.95, 4.06, 14.04], [-5.95, 1.56, 14.04], [-8.34, 2.81, 14.76], [-8.34, 0.0, 14.94], [-5.95, 2.81, 16.56], [-5.95, 5.62, 16.74], [-8.34, 4.37, 17.46], [-8.34, 1.25, 17.46], [-7.15, 5.62, 18.18], [-9.53, 5.62, 18.18], [-5.95, 1.25, 18.9], [-5.95, 4.37, 18.9], [-8.34, 5.62, 19.62], [-8.34, 2.81, 19.8], [-5.95, 5.62, 21.42], [-5.95, 2.81, 21.6], [-8.34, 1.56, 22.32], [-8.34, 4.06, 22.32], [-7.15, 2.81, 23.04], [-9.53, 2.81, 23.04], [-5.95, 4.06, 23.76], [-5.95, 1.56, 23.76], [-8.34, 2.81, 24.48], [-8.37, -0.0, 24.7], [-5.97, 2.81, 26.23], [-5.98, 0.0, 26.66], [-8.34, 4.38, 27.18], [-8.34, 1.23, 27.18], [-7.16, 5.62, 28.08], [-9.57, 5.62, 27.98], [-5.97, 1.29, 28.96], [-5.97, 4.33, 28.95], [-8.44, 5.62, 29.52], [-8.34, 2.81, 29.06], [-1.19, 2.81, 6.99], [-1.19, 0.0, 6.98], [-3.57, 4.34, 7.71], [-3.57, 1.27, 7.71], [-2.39, 0.0, 8.39], [-4.75, 0.0, 8.39], [-1.19, 1.26, 9.12], [-1.19, 4.36, 9.12], [-3.57, 0.0, 9.86], [-3.58, 2.81, 10.1], [-1.19, 5.62, 11.69], [-1.19, 2.81, 11.87], [-3.57, 1.56, 12.59], [-3.57, 4.06, 12.59], [-2.38, 2.81, 13.32], [-4.76, 2.81, 13.32], [-1.19, 4.06, 14.04], [-1.19, 1.56, 14.04], [-3.57, 2.81, 14.76], [-3.57, 0.0, 14.94], [-1.19, 2.81, 16.56], [-1.19, 5.62, 16.74], [-3.57, 4.37, 17.46], [-3.57, 1.25, 17.46], [-2.38, 5.62, 18.18], [-4.76, 5.62, 18.18], [-1.19, 1.25, 18.9], [-1.19, 4.37, 18.9], [-3.57, 5.62, 19.62], [-3.57, 2.81, 19.8], [-1.19, 5.62, 21.42], [-1.19, 2.81, 21.6], [-3.57, 1.56, 22.32], [-3.57, 4.06, 22.32], [-2.38, 2.81, 23.04], [-4.76, 2.81, 23.04], [-1.19, 4.06, 23.76], [-1.19, 1.56, 23.76], [-3.57, 2.81, 24.48], [-3.56, 5.62, 24.7], [-1.18, 2.81, 26.21], [-1.25, 5.62, 26.5], [-3.61, 4.38, 27.18], [-3.61, 1.23, 27.18], [-2.38, 5.62, 27.98], [-4.79, 5.62, 28.08], [-1.15, 1.29, 28.77], [-1.15, 4.32, 28.77], [-3.51, 5.62, 29.52], [-3.59, 2.81, 29.06], [-10.72, 2.81, 6.99], [-10.72, 0.0, 6.98], [-13.1, 4.34, 7.71], [-13.1, 1.27, 7.71], [-11.91, 0.0, 8.39], [-14.28, 0.0, 8.39], [-10.71, 1.26, 9.12], [-10.71, 4.36, 9.12], [-13.1, 0.0, 9.86], [-13.1, 2.81, 10.1], [-10.72, 5.62, 11.69], [-10.72, 2.81, 11.87], [-13.1, 1.56, 12.59], [-13.1, 4.06, 12.59], [-11.91, 2.81, 13.32], [0.0, 2.81, 13.32], [-10.72, 4.06, 14.04], [-10.72, 1.56, 14.04], [-13.1, 2.81, 14.76], [-13.1, 0.0, 14.94], [-10.72, 2.81, 16.56], [-10.72, 5.62, 16.74], [-13.1, 4.37, 17.46], [-13.1, 1.25, 17.46], [-11.91, 5.62, 18.18], [0.0, 5.62, 18.18], [-10.72, 1.25, 18.9], [-10.72, 4.37, 18.9], [-13.1, 5.62, 19.62], [-13.1, 2.81, 19.8], [-10.72, 5.62, 21.42], [-10.72, 2.81, 21.6], [-13.1, 1.56, 22.32], [-13.1, 4.06, 22.32], [-11.91, 2.81, 23.04], [0.0, 2.81, 23.04], [-10.72, 4.06, 23.76], [-10.72, 1.56, 23.76], [-13.1, 2.81, 24.48], [-13.1, 5.62, 24.64], [-10.75, 2.81, 26.21], [-10.7, 5.61, 26.5], [-13.12, 4.36, 27.07], [-13.12, 1.25, 27.07], [-11.93, 5.61, 27.89], [-0.01, 5.61, 27.89], [-10.8, 1.29, 28.77], [-10.8, 4.32, 28.77], [-13.12, 5.61, 29.31], [-13.12, 2.81, 29.09], [-10.26, 0.0, 43.43], [-11.69, 4.21, 41.72], [-10.26, 0.0, 39.93], [-11.69, 4.22, 38.15], [-10.26, 0.0, 36.36], [-11.8, 4.16, 34.52], [-10.39, 0.0, 32.94], [-11.11, 4.39, 30.7], [-7.4, 0.0, 43.43], [-8.83, 4.21, 41.72], [-7.4, 0.0, 39.93], [-8.83, 4.22, 38.15], [-7.4, 0.0, 36.36], [-8.88, 4.15, 34.57], [-7.33, 0.0, 33.03], [-8.72, 4.43, 31.28], [-4.54, 0.0, 43.43], [-5.97, 4.21, 41.72], [-4.54, 0.0, 39.93], [-5.97, 4.22, 38.15], [-4.54, 0.0, 36.36], [-5.97, 4.13, 34.65], [-4.62, 0.0, 33.03], [-5.97, 4.32, 30.92], [-1.69, 0.0, 43.43], [-3.12, 4.21, 41.72], [-1.68, 0.0, 39.93], [-3.12, 4.22, 38.15], [-1.69, 0.0, 36.36], [-3.07, 4.15, 34.57], [-1.56, 0.0, 32.94], [-3.23, 4.43, 31.28], [-13.12, 0.0, 43.43], [-0.26, 4.21, 41.72], [-13.12, 0.0, 39.93], [-0.26, 4.22, 38.15], [-13.12, 0.0, 36.36], [-0.15, 4.16, 34.52], [-13.12, 0.01, 32.32], [-0.84, 4.39, 30.7], [-10.26, 2.81, 43.43], [-11.69, 1.41, 41.72], [-10.26, 2.81, 39.93], [-11.69, 1.41, 38.15], [-10.26, 2.81, 36.36], [-11.8, 1.47, 34.52], [-10.31, 2.81, 32.65], [-11.1, 1.23, 30.7], [-7.4, 2.81, 43.43], [-8.83, 1.41, 41.72], [-7.4, 2.81, 39.93], [-8.83, 1.41, 38.15], [-7.4, 2.81, 36.36], [-8.88, 1.47, 34.57], [-7.36, 2.81, 32.73], [-8.72, 1.19, 31.28], [-4.54, 2.81, 43.43], [-5.97, 1.41, 41.72], [-4.54, 2.81, 39.93], [-5.97, 1.41, 38.15], [-4.54, 2.81, 36.36], [-5.97, 1.49, 34.65], [-4.58, 2.81, 32.73], [-5.97, 1.3, 30.92], [-1.69, 2.81, 43.43], [-3.12, 1.41, 41.72], [-1.68, 2.81, 39.93], [-3.12, 1.41, 38.15], [-1.69, 2.81, 36.36], [-3.07, 1.47, 34.57], [-1.64, 2.81, 32.65], [-3.23, 1.19, 31.28], [-13.12, 2.81, 43.43], [-0.26, 1.41, 41.72], [-13.12, 2.81, 39.93], [-0.26, 1.41, 38.15], [-13.12, 2.81, 36.36], [-0.15, 1.47, 34.52], [-13.12, 2.81, 32.51], [-0.84, 1.23, 30.7]], "largest_force_eV_per_A": 0.027}, "notes_on_the_results": {"known_limit": "Against measurements of liquid metals on crystals with a gap, this method's works of separation did worse than predicting no change. They are those of ideal, clean faces, and can be many times the measured ones, above all on diamond, SiC and nitrides. ", "warnings": ["The Fermi level has reached r²SCAN's own conduction band, whose carriers hold it back, so the barriers are less sure. The edges are read just behind the relaxed atoms.", "The calculated cell of CuAu differs in shape from its measured one by over 5%, so the fit and the strains may not be the real crystal's."]}, "run_times": ["structure search with the learned potential PET-MAD and D3 (230 atoms): 546 s on 16 vCPUs (AMD EPYC).", "r²SCAN+rVV10 potentials and edges of a bulk crystal in our DFT code (10 atoms): 5 s on 16 vCPUs (AMD EPYC).", "HSE06 band edges of a bulk crystal in our DFT code (10 atoms): 9 s on 16 vCPUs (AMD EPYC).", "r²SCAN+rVV10 relaxation of a slab in our DFT code, 5 runs (80 to 230 atoms): 78 to 2,794 s each on 16 vCPUs (Intel Xeon).", "r²SCAN+rVV10 single point of a slab in our DFT code, 2 runs (230 atoms): 514 to 774 s each on 60 vCPUs (AMD EPYC).", "r²SCAN+rVV10 single point of a slab in our DFT code, 3 runs (80 to 150 atoms): 99 to 260 s each on 16 vCPUs (Intel Xeon)."]}